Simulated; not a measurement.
{"formula": "RbNi4(PO4)3", "space_group": "Pnnm", "property": "Bader charges", "method": {"name": "r²SCAN+U (U = 2.4 eV on Ni), with Bader's analysis of the density", "program": "our DFT code", "known_error": "In our tests on over 100 crystals, our DFT code's and VASP's mean charges of an element differed by 0.01 e in the median, and by about 0.3 e at most, in perchlorates, where our DFT code's match a calculation with all the electrons."}, "notes": ["Sites are numbered by element in the order of the structure's list, and are given only where an element's atoms differ by 0.05 e or more.", "A Bader charge is not an oxidation state: in a salt it's usually smaller, and in an alloy it also counts how the atoms share the space.", "Our own script averages the atoms' charges, and gives any maximum of the density on a bond between two like atoms of a non-metal or metalloid to those atoms.", "The remaining notes are on the crystal's structure and ground state.", "In our tests on oxides of divalent Mn or Ni, the gap in r²SCAN with a U was mostly too narrow, by up to 1.8 eV.", "r²SCAN+U can choose the wrong magnetic order, or give one to a crystal that really has none."], "values": {"mean_charges_e": {"Rb": 0.89, "Ni": 1.41, "P": 3.86, "O": -1.51}, "charges_of_unlike_sites_e": {"O1": -1.48, "O2": -1.5, "O3": -1.5, "O4": -1.54, "O5": -1.5, "O6": -1.48, "O7": -1.53, "O8": -1.52, "O9": -1.5}, "mean_basin_volumes_Å3": {"Rb": 24.6, "Ni": 9.5, "P": 2.8, "O": 14.0}}, "structure": {"cell": {"a": 9.491, "b": 16.373, "c": 6.178}, "sites": [["Rb", "4g", 0.1954, 0.0324, 0], ["Ni", "4g", 0.0322, 0.5923, 0], ["Ni", "4g", 0.4876, 0.6431, 0], ["Ni", "8h", 0.2463, 0.7954, 0.2499], ["P", "4g", 0.0484, 0.2221, 0], ["P", "4g", 0.2962, 0.4625, 0], ["P", "4g", 0.4634, 0.1631, 0], ["O", "4g", 0.1114, 0.3115, 0], ["O", "4g", 0.1132, 0.7731, 0], ["O", "4g", 0.1363, 0.4797, 0], ["O", "4g", 0.3676, 0.5445, 0], ["O", "4g", 0.3744, 0.8251, 0], ["O", "4g", 0.3902, 0.2518, 0], ["O", "8h", 0.0838, 0.6184, 0.2987], ["O", "8h", 0.1081, 0.1849, 0.2087], ["O", "8h", 0.157, 0.9082, 0.304]], "relaxed_in": "r²SCAN+U (U = 2.4 eV on Ni)", "starting_structure": "a calculated one from the Materials Project"}, "ground_state": {"method": "r²SCAN+U", "program": "our DFT code", "energy_above_hull_meV_per_atom": 4, "magnetic_order": "ferrimagnetic"}, "run_times": {"this_property": ["Our DFT code, r²SCAN+U single point with Bader charges (80 atoms, 40 k-points, spin-polarised): 3.1 min on 16 vCPUs (AMD EPYC)."]}}